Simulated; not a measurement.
{"formula": "BaMn(SeO4)2", "space_group": "R-3", "property": "magnetic ground state among collinear orders", "method": {"name": "r²SCAN+U (U = 1.7 eV on Mn)", "program": "dft", "known_error": "On oxides and halides with a U in our tests, it told rightly whether a magnet has a net moment or is an antiferromagnet in 158 of 184, missed measured ordered moments by 0.3 μB on average, and gave an order to 10 of 11 that really have none. Its competing phases and elements may have used one too. Put on one zero, their energies agreed within 0.13 meV per atom in nine of ten, but about one magnetic run in fifty ended in another state."}, "notes": ["The moments are spins alone, and a site's is that within a sphere whose radius is about 0.4 of its atom's shortest bond.", "In our tests on oxides of divalent Mn or Ni, the gap in r²SCAN with a U was mostly too narrow, by up to 1.8 eV."], "caution": "Some of these results are doubtful; see the notes after them.", "values": {"magnetic_order": "ferromagnetic", "kind_of_order_is_decided_in_this_method": false, "net_moment_μB_per_formula_unit": 5.0, "magnetisation_T": 0.34, "site_moments_μB": {"Mn": 4.3}, "list_of_orders": [{"order": "parallel spins", "energy_meV_per_magnetic_atom": 0}, {"order": "spins opposed in none of the Mn–Mn pairs at 5.11 Å and all at 8.11 Å", "energy_meV_per_magnetic_atom": 0.0}, {"order": "spins opposed in 2/3 of the Mn–Mn pairs at 5.11 Å and 1/3 at 8.11 Å", "energy_meV_per_magnetic_atom": 0.3}, {"order": "spins opposed in 2/3 of the Mn–Mn pairs at 5.11 Å and 2/3 at 8.11 Å", "energy_meV_per_magnetic_atom": 0.4}]}, "structure": {"cell": {"a": 5.106, "c": 22.674}, "sites": [["Ba", "3a", 0, 0, 0], ["Mn", "3b", 0, 0, 0.5], ["Se", "6c", 0, 0, 0.2447], ["O", "6c", 0, 0, 0.3176], ["O", "18f", 0.0025, 0.3107, 0.2239]], "relaxed_in": "r²SCAN+U (U = 1.7 eV on Mn)", "starting_structure": "a calculated one from the Alexandria database"}, "ground_state": {"method": "r²SCAN+U", "program": "dft", "energy_above_hull_meV_per_atom": 52}, "notes_on_the_results": {"notes": ["By their coarse meshes of k-points, the list's energies can be several meV off.", "The lowest orders that were compared lie within 1 meV per magnetic atom of each other, so in this method the crystal would order only below about 10 K, if at all, unless other pairs of spins couple more strongly.", "The magnetic order is undecided, since the lowest states are too close to rank with confidence. One of them has opposed spins and no net moment, and the values are for another.", "This is the lowest state found from four collinear starts. The list's distances and energies, per Mn, are from rougher runs with fewer k-points, on the structure relaxed from parallel spins. With the full k-points, and relaxed only where that promised a gain, the best other state lies within 0.1 meV per Mn of it. The gap depends on the order: in r²SCAN+U and on the same k-points, another state, with opposed spins and no net moment, has a gap that is 0.12 eV wider. In the rougher runs, an opposed order at +0.3 meV per Mn has a gap in r²SCAN+U that is 0.18 eV wider than parallel spins'."]}}